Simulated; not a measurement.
{"formula": "YbAgGe", "space_group": "P-62m", "property": "relaxed structure and ground state", "method": {"name": "BLYP", "program": "dft", "in_general": "The crystal is relaxed with density functional theory in a plane-wave PAW code, using BLYP, a GGA functional, with spin. DFT starts from a learned potential's guess (PET-MAD or PET-OMat) where that lies near the starting structure, and from the starting structure too where the guess goes far. A few collinear magnetic orders are tried wherever a moment survives, and the relaxation keeps the starting symmetry unless such an order lowers it. All this is at 0 K, for perfectly ordered crystals, without zero-point energy, spin–orbit coupling, a Hubbard U or long-range dispersion forces."}, "notes": ["Yb's 4f electrons are in the valence. Functionals often place such levels poorly, and we haven't tested BLYP on them."], "structure": {"cell": {"a": 7.381, "c": 4.322}, "sites": [["Yb", "3f", 0.4186, 0, 0], ["Ag", "3g", 0.749, 0, 0.5], ["Ge", "1a", 0, 0, 0], ["Ge", "2d", "1/3", "2/3", 0.5]], "relaxed_in": "BLYP", "starting_structure": "a measured one from the Crystallography Open Database", "before_relaxation": {"space_group": "P-62m", "cell": {"a": 7.052, "c": 4.139}, "sites": [["Yb", "3f", 0.4184, 0, 0], ["Ag", "3g", 0.7499, 0, 0.5], ["Ge", "1a", 0, 0, 0], ["Ge", "2d", "1/3", "2/3", 0.5]]}}, "values": {"volume_Å3_per_atom": 22.66, "density_g_per_cm3": 8.64, "formation_energy_eV_per_atom": -0.437, "band_gap_eV": 0.0, "magnetic_order": "none"}, "measured": ["Measured at an unlisted temperature: a = 7.052 Å and c = 4.139 Å (Zeitschrift für Kristallographie 212, 58, 1997; COD 8103393). The relaxed volume is 14.4% larger. In the measured cell, the relaxed fractional coordinates put every atom within 0.01 Å of its measured place."], "notes_on_the_results": {"notes": ["Relaxed YbAgGe: space group P-62m, 9 atoms in the primitive cell, 22.66 Å³ per atom, 8.64 g/cm³", "Neighbours: Yb has 5 Ge at 3.09 Å and 6 Ag (2 at 3.26 and 4 at 3.45 Å). Ag has 4 Ge (2 at 2.81 and 2 at 2.85 Å), 2 Ag at 3.21 Å and 6 Yb (2 at 3.26 and 4 at 3.45 Å). Ge1 has 6 Ag at 2.85 Å and 3 Yb at 3.09 Å. Ge2 has 3 Ag at 2.81 Å and 6 Yb at 3.09 Å. The shortest Yb–Yb distance is 3.83 Å.", "Formation energy: −0.437 eV per atom, from fcc Yb (space group Fm-3m), fcc Ag (space group Fm-3m) and Ge (space group Fd-3m).", "Magnetism: no moments. No lower state came from starting with parallel or opposed spins.", "Band gap (BLYP): none, so it is a metal. The density of states at the Fermi level, averaged over about 0.1 eV, is 1.14 per eV per atom."]}, "run_times": {"this_calculation": ["BLYP single point, 9 runs: from 15 s (9 atoms, 200 k-points, light settings) to 85 s (9 atoms, 200 k-points, spin-polarised, light settings) on 4 vCPUs, summing to 6.4 min.", "BLYP single point, 3 runs (18 atoms, 144 k-points, spin-polarised, light settings): 42 to 93 s each on 16 vCPUs, summing to 3.7 min.", "BLYP relaxation (9 atoms, 225 k-points, 5 steps): 2.2 min on 4 vCPUs (Intel Xeon).", "BLYP single point with band energies (9 atoms, 243 k-points, bands at 116 k-points): 98 s on 4 vCPUs (Intel Xeon).", "Together these used 1.7 vCPU-hours."]}}